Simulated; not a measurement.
{"formula": "Zn(N3)2", "space_group": "C2", "property": "Seebeck coefficient against doping and temperature", "of": {"carriers": "holes"}, "method": {"name": "Boltzmann equation at a constant relaxation time, on HSE06's bands with spin–orbit coupling, as our own script fitted them to its levels and r²SCAN's", "program": "The DFT code and BoltzTraP2 26.3.1", "known_error": "In our only tests with gaps over 1 eV in r²SCAN, on three oxides and TiCoSb, whose gaps reach 2.2 eV, it fell short of all 14 measured coefficients, typically by a third."}, "notes": ["BoltzTraP2 interpolated the bands from 172 k-points that symmetry leaves distinct, and misses further points near the edges by about 1 meV.", "Each mass is that of one parabolic band with as many holes and the same conductivity or Seebeck coefficient.", "The values without an axis are for grains of all orientations side by side. In so low a symmetry the axes are the conductivity's principal ones, which are found anew at each doping and temperature.", "While one sign of carrier conducts, the coefficient depends on how the relaxation time changes with energy, and not on its length. The second set of values has scattering in proportion to the density of states, which in doped crystals missed measurements by more, nearly always falling short, and sometimes had the wrong sign.", "Doping only moves the Fermi level in the static crystal's bands, which is crude at 10²¹ per cm³. Phonon drag and polarons are left out, and whether the crystal can be so doped or so heated isn't calculated.", "The remaining notes are on the crystal's structure and ground state.", "r²SCAN makes azides too stable beside N₂. So an azide can seem stable though the real one would release energy by giving off N₂.", "The gap in r²SCAN is typically 20 to 30% too narrow, by our tests."], "caution": "Some of these results are doubtful; see the notes after them.", "values": {"net_doping_per_cm3": [1e+18, 1e+19, 1e+20, 1e+21], "seebeck_coefficient_microvolt_per_K": {"300 K": [587, 390, 204, 82], "600 K": [712, 514, 320, 153], "900 K": [785, 587, 390, 205]}, "seebeck_coefficient_with_scattering_by_density_of_states_microvolt_per_K": {"300 K": [522, 325, 141, -6], "600 K": [626, 428, 233, 55], "900 K": [697, 499, 301, 112]}, "seebeck_coefficient_by_axis_microvolt_per_K": {"best conducting": {"300 K": [589, 392, 205, 81], "600 K": [711, 513, 319, 150], "900 K": [783, 584, 388, 201]}, "second": {"300 K": [586, 389, 203, 80], "600 K": [710, 512, 318, 151], "900 K": [783, 585, 388, 203]}, "third": {"300 K": [582, 385, 199, 96], "600 K": [722, 524, 331, 170], "900 K": [801, 603, 406, 221]}}, "conductivity_over_relaxation_time_1e18_per_ohm_m_s": {"300 K": [0.014, 0.14, 1.4, 9.8], "600 K": [0.0091, 0.09, 0.87, 6.7], "900 K": [0.0055, 0.055, 0.54, 4.6]}, "conductivity_over_relaxation_time_by_axis_1e18_per_ohm_m_s": {"best conducting": {"300 K": [0.02, 0.2, 1.9, 14], "600 K": [0.013, 0.13, 1.2, 9.3], "900 K": [0.0077, 0.077, 0.75, 6.4]}, "second": {"300 K": [0.018, 0.18, 1.7, 12], "600 K": [0.011, 0.11, 1.1, 8.0], "900 K": [0.0066, 0.066, 0.65, 5.5]}, "third": {"300 K": [0.0054, 0.054, 0.51, 3.5], "600 K": [0.0034, 0.034, 0.33, 2.6], "900 K": [0.0022, 0.022, 0.22, 1.9]}}, "fermi_level_below_the_valence_band_top_eV": {"300 K": [-0.11, -0.05, 0.02, 0.13], "600 K": [-0.3, -0.18, -0.06, 0.08], "900 K": [-0.53, -0.35, -0.17, 0.01]}, "conductivity_mass_in_electron_masses": {"300 K": [2.0, 2.0, 2.0, 2.9], "600 K": [3.1, 3.1, 3.2, 4.2], "900 K": [5.1, 5.1, 5.2, 6.1]}, "seebeck_mass_in_electron_masses": {"300 K": [2.1, 2.1, 2.1, 2.9], "600 K": [2.7, 2.7, 2.8, 3.1], "900 K": [3.2, 3.2, 3.2, 3.3]}, "highest_power_factor_over_relaxation_time_1e10_W_per_m_K2_s": {"300 K": 6.7, "600 K": 16, "900 K": 19}, "doping_at_that_power_factor_per_cm3": {"300 K": 5e+20, "600 K": 9e+20, "900 K": 1e+21}, "seebeck_coefficient_at_that_power_factor_microvolt_per_K": {"300 K": 110, "600 K": 160, "900 K": 205}, "gap_of_these_bands_eV": 4.98}, "structure": {"cell": {"a": 10.97, "b": 5.635, "c": 7.185, "beta": 117.37}, "sites": [["Zn", "4c", 0.1412, 0, 0.931], ["N", "2a", 0, 0.4399, 0], ["N", "2a", 0, 0.641, 0], ["N", "2a", 0, 0.8579, 0], ["N", "2b", 0, 0.1806, 0.5], ["N", "4c", 0.0848, 0.1899, 0.6738], ["N", "4c", 0.1555, 0.6727, 0.4965], ["N", "4c", 0.1875, 0.6871, 0.6706], ["N", "4c", 0.2191, 0.7072, 0.856]], "relaxed_in": "r²SCAN", "starting_structure": "a calculated one from the Materials Cloud three-dimensional crystals database, as copied in the data set Massive Atomic Diversity"}, "ground_state": {"method": "r²SCAN", "program": "dft", "energy_above_hull_meV_per_atom": 415, "magnetic_order": "none"}, "notes_on_the_results": {"notes": ["The bands are r²SCAN's, corrected by a fit to HSE06's own levels at 46 k-points. Near the edges the fit misses a point that is left out of it by about 3 meV, on average.", "The bands have a gap of 4.98 eV, against a gap of 3.97 eV in r²SCAN with spin–orbit coupling.", "Within 0.3 eV of their top, the valence bands have maxima at the zone-boundary point k = (1, 0, 0) (one valley), at a point near k = (0.01, 0.43, −0.5) (2 valleys, 0.16 eV lower), at the zone-boundary point k = (0.5, 0.5, −0.5) (2 valleys, 0.23 eV lower) and at a point near k = (0.33, 0, 0) (2 valleys, 0.26 eV lower). Here k is in the reciprocal axes of the conventional cell. Valleys with a barrier of under 15 meV between them count as one.", "The highest power factor is sought among the dopings of 10¹⁷ to 10²¹ per cm³ that give the coefficient the carriers' own sign, and leave the Fermi level within 0.5 eV of the gap. At 900 K it is still rising at one of those limits."]}, "run_times": {"this_property": ["r²SCAN+SOC single point with band energies, 4 runs (14 atoms, 48 k-points): from 10 s (bands at 10 k-points) to 39 s (bands at 132 k-points) on 16 vCPUs (AMD EPYC), summing to 83 s.", "Gaussian-process model of a hybrid's correction to the bands, 3 runs: 1 to 2 s each on 4 vCPUs (AMD EPYC), summing to 5 s.", "HSE06+SOC single point with band energies, 2 runs (14 atoms, 3×3×3 k-mesh, light settings): 90 s (bands at 16 k-points) and 1.9 min (bands at 20 k-points) on 16 vCPUs (AMD EPYC).", "BoltzTraP2, band interpolation and Boltzmann transport (14 atoms, 22 bands, 172 irreducible k-points): 10 s on 4 vCPUs (AMD EPYC).", "BoltzTraP2, band interpolation and search for valleys (14 atoms, 22 bands, 172 irreducible k-points): 3 s on 4 vCPUs (AMD EPYC).", "Together these used 77 vCPU-minutes."]}}